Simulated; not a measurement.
{"formula": "BiOBr", "space_group": "P4/nmm", "property": "refractive index and optical absorption", "method": {"name": "r²SCAN with spin–orbit coupling, by independent particles, with the shift that would give HSE06's gap without the coupling, and without excitons, local fields or phonons", "program": "dft", "known_error": "In our tests it missed 15 measured gaps of compounds of Tl, Pb or Bi by 0.4 eV on average, mostly too low, and eight refractive indices were 4% too high."}, "notes": ["Each transition is smeared by 0.1 eV, which limits how well an onset is placed.", "Local fields would lower the index and the absorption most for light polarised perpendicular to its layers. In our tests on four layered semiconductors, that index less the one within the layers was 0.2 to 0.6 too high, so a large birefringence may be half the real one, and a small one many times too small or of the wrong sign.", "The remaining notes are on the crystal's structure and ground state.", "Without spin–orbit coupling, a wide gap in r²SCAN+rVV10 of an oxide of Bi is typically within about 10% of the measured edge of absorption.", "With spin–orbit coupling a gap in r²SCAN+rVV10 is usually too narrow, so it needn't be nearer the real one than the gap without."], "values": {"refractive_index_at_long_wavelengths": 2.52, "electronic_permittivity": 6.37, "refractive_index_at_589_nm": 2.69, "refractive_index_at_589_nm_by_polarisation": {"across c": 2.79, "along c": 2.49}, "birefringence_at_long_wavelengths": 0.243, "birefringence_at_589_nm": 0.293, "abbe_number": 11, "onset_of_direct_absorption_at_1_per_μm_eV": 3.13, "onset_above_band_gap_eV": 0.44, "onset_of_direct_absorption_at_10_per_μm_eV": 3.59, "direct_absorption_at_589_nm_per_μm": 0, "efficiency_of_an_ideal_solar_cell_0.5_μm_thick_by_direct_absorption_percent": 3.2}, "measured": ["The measured band gap is 2.92 eV, at an unstated temperature, taken here to be of the form with space group P4/nmm (quoted by Shi et al., Physical Review B, 2016).", "The measured optical gap is 2.83 eV, from a Tauc plot for an indirect gap, at an unstated temperature, by diffuse reflectance, on nanoparticles of about 221 nm, taken here to be of the form with space group P4/nmm (Sabuj et al., 2026).", "A measured gap includes the effects of vibrations and of spin–orbit coupling, which usually narrow it, and an optical one is lower again by the exciton's binding. Where the gap is indirect, a value that isn't said to be direct or indirect may be the lowest direct gap.", "A measured optical gap includes the effect of vibrations, which usually narrow it, by as much as 1 eV in the widest gaps. The exciton's binding lowers it too, and only some calculations include that. It can lie above a calculated one where the gap is indirect or forbidden, or where it is read from a Tauc plot, which depends on the kind of transition that is assumed.", "Measured on BiOBr (layered BiOBr, P4/nmm): refractive index 2.2 (nanostructure, at 1550 nm, in the basal plane, spectral ellipsometry)."], "structure": {"origin_choice": 2, "cell": {"a": 3.919, "c": 8.161}, "sites": [["Bi", "2c", 0.25, 0.25, 0.1525], ["O", "2a", 0.75, 0.25, 0], ["Br", "2c", 0.25, 0.25, 0.6576]], "relaxed_in": "r²SCAN+rVV10", "starting_structure": "a measured one from the Crystallography Open Database"}, "ground_state": {"method": "r²SCAN+rVV10", "program": "dft", "energy_above_hull_meV_per_atom": 0, "magnetic_order": "none"}, "notes_on_the_results": {"notes": ["Every transition is moved up by 0.53 eV, which without the coupling would make the least direct gap 3.30 eV, as in HSE06. The coupling narrows r²SCAN's least direct gap by 0.40 eV, to 2.37 eV, which the shift makes 2.90 eV. It narrows r²SCAN's band gap by 0.35 eV, and the same change turns the 3.04 eV in HSE06 into 2.70 eV.", "The polarisations' onsets lie close together: their spread, from where one reaches 1 per μm to where all do, is 0.05 eV.", "Up to 10 eV, the mean ε₂, smoothed, has peaks of 9.2 at 5.2 eV, 7.1 at 5.8 eV and 8.8 at 7.1 eV.", "Sunlight (AM1.5G) offers 4.0 mA/cm² above the band gap of 2.70 eV, of which a film 500 nm thick on a mirror, with no reflection at its front, absorbs 1.5 by direct transitions. With only the radiative loss of a perfect absorber with that gap, a film's efficiency would be 3.2%.", "Without the coupling, by the same functional and shift, absorption would reach 1 per μm at 3.80 eV, which is 0.76 eV above its band gap of 3.04 eV; the spread between polarisations would be 0.20 eV; the index at 589 nm would be 2.55; the Abbe number would be 16.9; a film's efficiency would be 0.4%."]}, "run_times": {"this_property": ["r²SCAN single point, 2 runs (6 atoms): 3 s (64 k-points) and 5 s (294 k-points) on 4 vCPUs (AMD EPYC).", "r²SCAN single point with band energies, 2 runs (6 atoms, 64 k-points): 4 s (bands at 17 k-points) and 6 s (bands at 71 k-points) on 4 vCPUs (AMD EPYC).", "HSE06 single point with band energies (6 atoms, 64 k-points, bands at 2 k-points): 8 s on 16 vCPUs (AMD EPYC).", "r²SCAN+SOC single point with band energies (6 atoms, 64 k-points, with a search for the band edges over many further k-points): 5 s on 16 vCPUs (AMD EPYC).", "r²SCAN+SOC single point with independent-particle optics (6 atoms, 216 k-points, 27,000-point k-mesh for the optics, 50 empty bands): 10 min on 32 vCPUs (AMD EPYC).", "r²SCAN single point with independent-particle optics (6 atoms, 216 k-points, 27,000-point k-mesh for the optics, 25 empty bands): 96 s on 16 vCPUs (AMD EPYC).", "r²SCAN single point with independent-particle optics (6 atoms, 128 k-points, 25 empty bands): 38 s on 4 vCPUs (AMD EPYC).", "Together these used 5.9 vCPU-hours."]}}